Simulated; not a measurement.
{"formula": "Hg2AlSbCl4", "space_group": "Pbcn", "property": "Bader charges", "method": {"name": "r²SCAN+rVV10, with Bader's analysis of the density", "program": "our DFT code", "known_error": "In our tests on over 100 crystals, our DFT code's and VASP's mean charges of an element differed by 0.01 e in the median, and by about 0.3 e at most, in perchlorates, where our DFT code's match a calculation with all the electrons."}, "notes": ["A Bader charge is not an oxidation state: in a salt it's usually smaller, and in an alloy it also counts how the atoms share the space.", "Our own script averages the atoms' charges, and gives any maximum of the density on a bond between two like atoms of a non-metal or metalloid to those atoms.", "The values leave out spin–orbit coupling.", "The remaining notes are on the crystal's structure and ground state.", "The gap of a halide in r²SCAN+rVV10 is typically 25 to 35% too narrow, by our tests."], "structure": {"cell": {"a": 11.868, "b": 8.846, "c": 17.625}, "sites": [["Hg", "4a", 0, 0, 0], ["Hg", "4c", 0, 0.0466, 0.25], ["Hg", "8d", 0.2277, 0.3444, 0.1236], ["Al", "8d", 0.1063, 0.4068, 0.8743], ["Sb", "8d", 0.1237, 0.0739, 0.1235], ["Cl", "8d", 0.0416, 0.3377, 0.5633], ["Cl", "8d", 0.0805, 0.3694, 0.3342], ["Cl", "8d", 0.1406, 0.2559, 0.7815], ["Cl", "8d", 0.2504, 0.3952, 0.9479]], "relaxed_in": "r²SCAN+rVV10", "starting_structure": "a measured one from the Crystallography Open Database"}, "values": {"mean_charges_e": {"Hg": 0.21, "Al": 2.46, "Sb": 0.38, "Cl": -0.82}, "mean_basin_volumes_Å3": {"Hg": 30.5, "Al": 4.5, "Sb": 30.1, "Cl": 33.8}}, "ground_state": {"method": "r²SCAN+rVV10", "program": "our DFT code", "energy_above_hull_meV_per_atom": 0, "magnetic_order": "none"}, "run_times": {"this_property": ["Our DFT code, r²SCAN+rVV10 single point with Bader charges (64 atoms, 36 k-points): 1.8 min on 16 vCPUs (AMD EPYC)."]}}